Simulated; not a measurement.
{"formula": "BaBe2N2", "space_group": "I4/mcm", "property": "spin–orbit splittings at the band edges", "method": {"name": "r²SCAN with spin–orbit coupling", "program": "dft", "known_error": "In our tests on 11 semiconductors with no atom heavier than tellurium, r²SCAN's split-off energies were typically 5% under the measured ones (in Carrier and Wei, arXiv:cond-mat/0403409), while its gaps are usually too narrow, and its spin splittings have had only one test against measurement (Sakano et al., arXiv:1205.3005)."}, "notes": ["The bands, and so the gap, were made self-consistent with spin–orbit coupling, with no atom moved.", "The crystal has an inversion, which with time reversal keeps every level twofold, so no band's spins are split.", "Coordinates of k are in the reciprocal axes of the conventional cell.", "The remaining notes are on the crystal's structure and ground state.", "The gap in r²SCAN is typically 20 to 30% too narrow, by our tests."], "structure": {"cell": {"a": 5.645, "c": 8.434}, "sites": [["Ba", "4a", 0, 0, 0.25], ["Be", "8h", 0.1283, 0.6283, 0], ["N", "8h", 0.3337, 0.8337, 0]], "relaxed_in": "r²SCAN", "starting_structure": "a calculated one from the Materials Project"}, "values": {"r²SCAN_gap_without_the_coupling_eV": 1.59, "r²SCAN_gap_with_the_coupling_eV": 1.59, "valence_top_at": "near k = (0.08, 0.08, 0.96)", "conduction_bottom_at": "near k = (0, 0, 0.6)", "valence_spin_splitting_meV": 0, "valence_spin_splitting_coefficient_α_eV_Å": 0, "conduction_spin_splitting_meV": 0, "conduction_spin_splitting_coefficient_α_eV_Å": 0}, "ground_state": {"method": "r²SCAN", "program": "dft", "energy_above_hull_meV_per_atom": 0, "magnetic_order": "none"}, "notes_on_the_results": {"notes": ["Without the coupling, neither edge is a threefold level that lies clear of the other bands, so no split-off energy is given."]}, "run_times": {"this_property": ["r²SCAN+SOC single point with band energies (10 atoms, 75 k-points, with a search for the band edges over many further k-points): 8 s on 16 vCPUs (AMD EPYC)."]}}